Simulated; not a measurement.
{"formula": "Nb5W4Fe", "space_group": "P4/mmm", "property": "Bader charges", "method": {"name": "r²SCAN, with Bader's analysis of the density", "program": "our DFT code", "known_error": "In our tests on over 100 crystals, our DFT code's and VASP's mean charges of an element differed by 0.01 e in the median, and by about 0.3 e at most, in perchlorates, where our DFT code's match a calculation with all the electrons."}, "notes": ["A Bader charge is not an oxidation state: in a salt it's usually smaller, and in an alloy it also counts how the atoms share the space.", "Our own script averages the atoms' charges, and gives any maximum of the density on a bond between two like atoms of a non-metal or metalloid to those atoms.", "Electrons between the atoms, as in an electride, count as an atom's unless the density has a maximum there.", "The values leave out spin–orbit coupling.", "The remaining notes are on the crystal's structure and ground state.", "r²SCAN puts the magnetic metals Cr, Fe and Co too low in energy beside many of their compounds, so one that has been made can seem unstable, most of all where that element is among its competing phases.", "r²SCAN can give a metal moments that are too large, or that the real one lacks, and can choose the wrong order."], "structure": {"cell": {"a": 3.213, "c": 15.934}, "sites": [["Nb", "1a", 0, 0, 0], ["Nb", "2g", 0, 0, 0.2038], ["Nb", "2g", 0, 0, 0.4052], ["W", "2h", 0.5, 0.5, 0.1014], ["W", "2h", 0.5, 0.5, 0.3052], ["Fe", "1d", 0.5, 0.5, 0.5]], "relaxed_in": "r²SCAN", "starting_structure": "a guess, made by putting other elements into a known structure and scaling its cell"}, "values": {"mean_charges_e": {"Nb": 0.7, "W": -0.7, "Fe": -0.69}, "mean_basin_volumes_Å3": {"Nb": 14.5, "W": 19.2, "Fe": 15.2}}, "ground_state": {"method": "r²SCAN", "program": "our DFT code", "energy_above_hull_meV_per_atom": 47, "magnetic_order": "antiferromagnetic"}, "run_times": {"this_property": ["Our DFT code, r²SCAN single point with Bader charges (20 atoms, 256 k-points, spin-polarised): 53 s on 16 vCPUs (AMD EPYC)."]}}